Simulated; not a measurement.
{"formula": "Sb2AsS2", "space_group": "C2/m", "property": "effective masses", "method": {"name": "r²SCAN+rVV10 without spin–orbit coupling or phonons, as the bare bands' conductivity masses, averaged over each edge's carriers at 300 K", "program": "The DFT code and BoltzTraP2 26.3.1"}, "notes": ["A carrier's mass is the harmonic mean over directions.", "The distance to the next band is the least at one k-point, among the states within 0.1 eV of the edge.", "Spin–orbit coupling on its heavy atoms can change the masses markedly.", "Coordinates of k are in the reciprocal axes of the conventional cell."], "caution": "Some of these results are doubtful; see the notes after them.", "values": {"electron_mass_mₑ": 0.22, "electron_masses_by_direction_mₑ": {"at 6° from a": 0.084, "along b": 0.87, "at 6° from the normal to the ab plane": 1.1}, "electron_mass_within_layers_mₑ": 0.94, "electron_density_of_states_mass_mₑ": 0.41, "effective_density_of_conduction_states_at_300_K_per_cm3": 6.6e+18, "conduction_bottom_at": "zone-boundary point k = (1, 0, −0.5)", "distance_to_the_next_conduction_band_eV": 0.52, "hole_mass_mₑ": 0.34, "hole_masses_by_direction_mₑ": {"at 10° from c": 0.21, "at 10° from the normal to the bc plane": 0.37, "along b": 0.78}, "hole_mass_within_layers_mₑ": 0.37, "hole_density_of_states_mass_mₑ": 0.41, "effective_density_of_valence_states_at_300_K_per_cm3": 6.5e+18, "valence_top_at": "zone-boundary point k = (1, 0, −1)", "distance_to_the_next_valence_band_eV": 0.54}, "structure": {"cell": {"a": 10.886, "b": 3.95, "c": 12.747, "beta": 116.44}, "sites": [["Sb", "4i", 0.0499, 0, 0.3301], ["Sb", "4i", 0.1909, 0, 0.1011], ["As", "4i", 0.3949, 0, 0.5117], ["S", "4i", 0.2037, 0, 0.7369], ["S", "4i", 0.3996, 0, 0.0747]], "relaxed_in": "r²SCAN+rVV10", "starting_structure": "a measured one from the Crystallography Open Database"}, "ground_state": {"method": "r²SCAN+rVV10", "program": "dft", "energy_above_hull_meV_per_atom": 0, "magnetic_order": "none"}, "notes_on_the_results": {"notes": ["The gap of these bands, 0.35 eV, is well under HSE06's with spin–orbit coupling, 0.59, so a light band's mass is probably too light.", "The remaining notes are on the crystal's structure and ground state.", "In r²SCAN+rVV10, a gap as narrow as this crystal's is often half the real one, or less."], "on_the_method": {"known_error": "These bands' gap is far from HSE06's, which our tests don't cover, and a light band's mass can then be off by a factor of two or more."}}, "run_times": {"this_property": ["r²SCAN+rVV10 single point with band energies, 5 runs (10 atoms, 120 k-points): from 12 s (bands at 215 k-points) to 34 s (bands at 256 k-points) on 16 vCPUs, summing to 1.7 min.", "BoltzTraP2, band interpolation and Boltzmann transport (10 atoms, 4 bands, 525 irreducible k-points): 6 s on 4 vCPUs (AMD EPYC).", "Together these used 27 vCPU-minutes."]}}